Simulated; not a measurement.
{"step": "HCOOH* → COOH* + H*", "covered_by": "CH2CHCH2*, 3 in the cell, or 2.7 a nm²", "face": "Mo(110)", "about": "Part of a network of reactions for the thermal atomic layer deposition of Mo on itself. The slab was cut from the crystal at rev-vdW-DF2's lattice (a = 3.149 Å), and is 6.7 Å thick, with its lowest 50% of atoms held. In rev-vdW-DF2's tests of this slab with Cl, CO and an adatom, a finer k-mesh than the energies' moved an energy of adsorption by up to 0.03 eV (1.5%), a wider cell (where the site was the same) by 0.02 eV (0.8%), and more held layers by 0.02 eV (0.9%), where the percentages are of those energies' mean size. ", "method": "Plane-wave PAW DFT in our DFT code. rev-vdW-DF2 made the structures and vibrations, from starts that learned potentials proposed, and r²SCAN+rVV10, optB88-vdW and RPBE are single points on those structures. optB88-vdW is close kin to rev-vdW-DF2, so their agreement shows little. RPBE has no dispersion, so it binds large fragments too weakly, to the slab and to each other. A star marks what is adsorbed. Energies are electronic, with no zero-point energy unless they say so. PET-MAD ran with D3 dispersion. The slab is Mo64, with its lowest 32 atoms held, in a cell of 1.12 nm² by 22.5 Å, with a dipole correction. Its k-mesh is 2×2 shifted for structures and 3×3 for energies, which are extrapolated from a Gaussian smearing of 0.2 eV. Each energy had a search for lower electronic states. rev-vdW-DF2's also tested for a magnet, and the other methods have spin only where it found one. In a bond or a structure the slab's atoms are marked (s) and the layer's (l), and z is from the slab's highest atom under the layer alone. Atoms count as bonded within 1.22 times the sum of their covalent radii plus 0.1 Å, and hollows of different stacking aren't told apart. Wavenumbers are with the slab held still, so by the reduced mass the stretch of a bond to one of its atoms is too low, by up to about half where that atom is much the lighter. The layer is held still too, so the stretch of a heavy atom's bond to one of its light atoms can be several times too low. The layer's copies are spectators, and whatever the equation names is added to them. Every structure has that same count, which stay whole on the slab but are arranged anew, and its energy is taken against the layer alone, as its own search arranged it, which needn't be the lowest way. What is added can squeeze the spectators into the rest of a small cell, which can cost more than on a wide face at this coverage. Only a metal atom that is added, bare or in a complex, may bond to spectators, and not if one of its ligands is their like. Any other bond to one counts as another species, and so as another step. Whether such a layer would form, or last at a process's temperature, isn't tested here. Each reactant and product is at its lowest found, in a cell of its own with the whole layer.", "the_layer_alone_in_rev-vdW-DF2": {"copies_by_their_bonds": {"C to 1 Mo; C to 2 Mo; C to 3 Mo; H to 1 Mo (×2)": 2, "C to 1 Mo; C to 3 Mo (×2); H to 1 Mo (×2)": 1}}, "search": "The learned potential PET-MAD began 18 scans and 40 guesses with the bonds half made, tried tops in 64 further arrangements of the spectators, and refined the lowest. Another search began from a low pose of HCOOH* that DFT had relaxed, and DFT also tried pulling that apart. DFT tried only the lowest few paths, and a lower one may exist. Moves between sites, of the spectators too, are taken to be faster than the step.", "known_errors": ["Against 15 barriers of small molecules on Ru, Rh, Ir and NiAl, derived from measurements (three are those of functionals that match molecular beams, one of them RPBE), the mean absolute error was 0.41 eV (46% of the mean size) in rev-vdW-DF2, 0.50 (55%) in r²SCAN+rVV10, 0.35 (39%) in optB88-vdW and 0.16 (18%) in RPBE. On average rev-vdW-DF2 put the 7 from the gas 0.56 eV (77%) too low, the 5 splittings on the surface 0.29 eV (31%) too low and the 3 recombinations 0.28 eV (22%) too high. In rev-vdW-DF2, 29 differences between them of over 0.2 eV (0.87 on average) were 58% off, and 86% had the right sign. So rev-vdW-DF2 missed our pass mark (0.2 eV and 25%, with differences under 50% off and 85% right in sign). RPBE met it. Trends between faces are barely tested. No measured case had a halogen, a precursor or a large ligand, or was on Mo or a silicide.", "That check is of clean faces. Among spectators only two values were checked, water's binding among O on Ru and CO's barrier to burning among O on Rh (with 0.44 of a layer, against the measured 0.5), and the mean absolute error was 0.18 eV (20% of the mean size) in rev-vdW-DF2, 0.33 (37%) in r²SCAN+rVV10, 0.18 (21%) in optB88-vdW and 0.27 (30%) in RPBE. These are too few for a pass.", "A lower arrangement may exist. A fragment that is no step's reactant has seldom had such a start.", "Of 161 random states and tops on covered faces, a search twice as long from another seed found one lower by over 0.1 eV for 29 (18%), by 1.12 eV at most, and only a higher one for 25. It found one for 1 of the 2 that had none.", "In 14 random cases with no spin in the narrower cells, VASP's r²SCAN+rVV10 gave the saddles' heights over their two ends within 0.008 eV of this program's on average (1.0% of their mean size), and 0.04 eV at worst."], "outcome": "The top is a saddle that was converged on DFT's forces, with a negative curvature along its mode. DFT relaxations from its two sides gave the structures before and after it. Those could stop at 0.05 eV/Å, so either may be a shelf and no true minimum.", "top_above_the_reactants_eV": {"covered": {"rev-vdW-DF2": 0.38, "r²SCAN+rVV10": 0.36, "optB88-vdW": 0.46, "RPBE": 0.27, "range": "0.19 eV, 52% of their mean size (0.10 eV without RPBE)"}, "clean": {"rev-vdW-DF2": 0.42, "r²SCAN+rVV10": 0.41, "optB88-vdW": 0.49, "RPBE": 0.29}}, "top_above_the_free_molecule_eV": {"covered": {"rev-vdW-DF2": -1.13, "r²SCAN+rVV10": -1.38, "optB88-vdW": -1.13, "RPBE": -0.07, "range": "1.31 eV, 141% of their mean size (0.25 eV without RPBE)", "signs": "agree"}, "clean": {"rev-vdW-DF2": -1.27, "r²SCAN+rVV10": -1.53, "optB88-vdW": -1.23, "RPBE": -0.38}}, "top_above_the_products_eV": {"covered": {"rev-vdW-DF2": 0.95, "r²SCAN+rVV10": 1.0, "optB88-vdW": 0.95, "RPBE": 0.97, "range": "0.05 eV, 5% of their mean size (0.05 eV without RPBE)"}, "clean": {"rev-vdW-DF2": 0.84, "r²SCAN+rVV10": 0.94, "optB88-vdW": 0.83, "RPBE": 0.79}}, "reaction_energy_eV": {"covered": {"rev-vdW-DF2": -0.57, "r²SCAN+rVV10": -0.64, "optB88-vdW": -0.49, "RPBE": -0.7, "range": "0.21 eV, 35% of their mean size (0.15 eV without RPBE)", "signs": "agree"}, "clean": {"rev-vdW-DF2": -0.42, "r²SCAN+rVV10": -0.53, "optB88-vdW": -0.34, "RPBE": -0.51}}, "rise_of_the_top_from_the_clean_face_eV": {"rev-vdW-DF2": 0.14, "r²SCAN+rVV10": 0.15, "optB88-vdW": 0.1, "RPBE": 0.32, "range": "0.22 eV, 124% of their mean size (0.05 eV without RPBE)", "signs": "agree"}, "rates": {"about": "By transition-state theory, at kT/h over the highest in free energy of the top and the two sides, with no tunnelling, diffusion or count of equivalent paths. Where two fragments meet, a constant is per site, and is to be multiplied by both coverages. The adsorbate's atoms vibrate harmonically on a rigid slab, with imaginary modes and those under 50 cm⁻¹ raised to that, which understates the entropy of what is loosely bound. They leave out the layer's own vibrations and the entropy of its arrangements.", "°C": [200, 300, 400], "forward": {"rev-vdW-DF2_zero_point_change_to_the_top_eV": -0.14, "rev-vdW-DF2_prefactor_over_the_top_at_300_°C_per_s": "1.6e+13", "log10_rate_constant_per_s": {"rev-vdW-DF2": [10.6, 11.1, 11.5], "r²SCAN+rVV10": [10.7, 11.2, 11.6], "optB88-vdW": [9.7, 10.4, 10.8], "RPBE": [11.7, 12.0, 12.3], "range": [2.0, 1.6, 1.5], "range_without_RPBE": [1.0, 0.8, 0.8]}}, "backward": {"rev-vdW-DF2_zero_point_change_to_the_top_eV": 0.01, "rev-vdW-DF2_prefactor_over_the_top_at_300_°C_per_s": "6.0e+12", "log10_rate_constant_per_s": {"rev-vdW-DF2": [2.6, 4.4, 5.7], "r²SCAN+rVV10": [2.0, 3.9, 5.2], "optB88-vdW": [2.6, 4.4, 5.7], "RPBE": [2.4, 4.2, 5.5], "range": [0.6, 0.5, 0.5], "range_without_RPBE": [0.6, 0.5, 0.5]}}, "from_the_gas": {"about": "Of an ideal gas that is trapped at every collision, and then either leaves or takes this step, on 15 sites a nm². It assumes a free way to where the path begins, which may be a ready hole in the layer, so the real chance may be orders of magnitude lower.", "collisions_per_site_and_s_at_10_Pa": [12000.0, 11000.0, 10000.0], "log10_chance_per_collision_if_the_way_in_is_free": {"rev-vdW-DF2": [0.0, 0.0, 0.0], "r²SCAN+rVV10": [0.0, 0.0, 0.0], "optB88-vdW": [0.0, 0.0, 0.0], "RPBE": [-2.8, -3.1, -3.2], "range": [2.8, 3.1, 3.2], "range_without_RPBE": [0.0, 0.0, 0.0]}}}, "in_rev-vdW-DF2": {"apart": {"HCOOH*": "O to 2 Mo; C to 1 Mo; O to 1 Mo", "H*": "H to 3 Mo", "COOH*": "O to 2 Mo; C to 3 Mo"}, "along_the_path": {"before": {"eV_against_the_top_on_the_structures_mesh": -0.02, "parting_C2–H3_Å": 1.24, "bonded": "O to 2 Mo; C to 2 Mo; H to 1 Mo"}, "top": {"eV_against_the_top_on_the_structures_mesh": 0.0, "parting_C2–H3_Å": 1.41, "bonded": "O to 2 Mo; C to 2 Mo; H to 1 Mo"}, "after": {"eV_against_the_top_on_the_structures_mesh": -0.7, "parting_C2–H3_Å": 2.96, "bonded": "O to 2 Mo; C to 2 Mo; H to 3 Mo"}}, "at_the_top": {"bonds_to_the_slab_Å": {"O1–Mo(s)": [2.21, 2.23], "C2–Mo(s)": [2.14, 2.6], "H3–Mo(s)": [1.82]}, "own_bonds_Å": {"O1–C2": 1.36, "C2–O4": 1.38, "O4–H5": 0.98}, "bader_charge_e": -1.04, "bader_charges_e": {"O1": -1.13, "C2": 0.74, "H3": -0.13, "O4": -1.07, "H5": 0.55}, "work_function_eV": {"the_layer_alone": 3.64, "with_it": 3.5}, "wavenumbers_cm-1": "518i 119 152 241 257 352 386 519 639 845 971 1072 1271 1668 3533", "to_the_nearest_spectators_Å": ["O4–H(l) 2.38", "O1–H(l) 2.52", "O4–H(l) 2.80"], "structure_Å": "O1 0.00 0.00 1.66; C2 1.35 0.16 1.67; H3 1.52 1.56 1.60; O4 1.91 -0.21 2.87; H5 1.17 -0.36 3.49; Mo(s) 0.20 -1.38 -0.08; Mo(s) -0.82 1.13 -0.05; Mo(s) 2.07 1.15 -0.09; H(l) 2.58 -2.42 2.28; H(l) -0.75 -2.30 2.35; H(l) 4.20 1.39 2.87"}}, "doubts": ["The barrier to getting through the layer from the gas has no estimate here, and may be what limits this step."], "run_times": ["a search for a fragment's layers with the learned potential PET-MAD (128 atoms): 2,305 s on 16 vCPUs (AMD EPYC).", "anneals by molecular dynamics, and relaxations with a learned potential, and not DFT (88 atoms): 115 s on one shared H100.", "relaxations with a learned potential, and not DFT (88 atoms): 1 s on one shared H100.", "rev-vdW-DF2 relaxation of a slab in our DFT code, 5 runs (88 atoms): 65 to 122 s each on 16 vCPUs (AMD EPYC, Intel Xeon).", "rev-vdW-DF2 single point on a slab in our DFT code, with a search for lower electronic states, 4 runs (88 to 93 atoms): 32 to 471 s each on 16 vCPUs (AMD EPYC, Intel Xeon).", "a search for a fragment's poses with the learned potential PET-MAD (69 atoms): 295 s on 16 vCPUs (AMD EPYC).", "a search for a step's saddles with the learned potential PET-MAD, 3 runs (69 to 93 atoms): 465 to 2,047 s each on 16 vCPUs (AMD EPYC).", "a search for a fragment's poses among spectators with the learned potential PET-MAD (93 atoms): 305 s on 16 vCPUs (AMD EPYC).", "rev-vdW-DF2 search for a saddle and its ends in our DFT code, with the learned potential PET-MAD choosing the steps, 3 runs (93 atoms): 1,078 to 2,568 s each on 16 vCPUs (Intel Xeon).", "r²SCAN+rVV10 single point on a slab in our DFT code, with a search for lower electronic states, 2 runs (88 to 93 atoms): 117 to 251 s each on 16 vCPUs (AMD EPYC).", "optB88-vdW single point on a slab in our DFT code, with a search for lower electronic states, 2 runs (88 to 93 atoms): 44 to 121 s each on 16 vCPUs (AMD EPYC, Intel Xeon).", "RPBE single point on a slab in our DFT code, with a search for lower electronic states, 2 runs (88 to 93 atoms): 41 to 50 s each on 16 vCPUs (AMD EPYC).", "rev-vdW-DF2 force constants of an adsorbate by finite differences in our DFT code (93 atoms): 407 s on 16 vCPUs (AMD EPYC)."]}